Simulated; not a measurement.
{"fragment": "Ni(dmap)2", "formula": "NiC10H24N2O2", "covered_by": "dmap*, 2 in the cell, or 1.3 a nm²", "abbreviations": {"dmap": "1-dimethylamino-2-propoxide, C5H12NO"}, "face": "NiSi(111)", "about": "Part of a network of reactions for the thermal atomic layer deposition of NiSi on itself. The slab was cut from the crystal at rev-vdW-DF2's lattice (a = 5.156, b = 3.364, c = 5.600 Å), and is 8.2 Å thick, with its lowest 57% of atoms held and Ni and Si outermost. In rev-vdW-DF2 it had the lowest surface energy, by only 1 to 3%, of 39 endings of 9 low-index faces that aren't polar, each in its smallest cell, at chemical potentials midway between those of the film's equilibria with its two neighbouring solids. In rev-vdW-DF2's tests of this slab with Cl, CO and an adatom, a finer k-mesh than the energies' moved an energy of adsorption by up to 0.01 eV (0.8%), a wider cell (where the site was the same) by 0.009 eV (0.7%), and more held layers by 0.03 eV (2.3%), where the percentages are of those energies' mean size.", "method": "Plane-wave PAW DFT in our DFT code. rev-vdW-DF2 made the structures and vibrations, from starts that learned potentials proposed, and r²SCAN+rVV10, optB88-vdW and RPBE are single points on those structures. optB88-vdW is close kin to rev-vdW-DF2, so their agreement shows little. RPBE has no dispersion, so it binds large fragments too weakly, to the slab and to each other. A star marks what is adsorbed. Energies are electronic, with no zero-point energy unless they say so. PET-MAD ran with D3 dispersion. The slab is Ni56Si64, with its lowest 68 atoms held, in a cell of 1.54 nm² by 30 Å, with a dipole correction. Its k-mesh is 2×2 shifted for structures and 3×3 shifted for energies, which are extrapolated from a Gaussian smearing of 0.2 eV. Each energy had a search for lower electronic states. rev-vdW-DF2's also tested for a magnet, and the other methods have spin only where it found one. In a bond or a structure the slab's atoms are marked (s) and the layer's (l), and z is from the slab's highest atom under the layer alone. Atoms count as bonded within 1.22 times the sum of their covalent radii plus 0.1 Å, and hollows of different stacking aren't told apart. Wavenumbers are with the slab held still, so by the reduced mass the stretch of a bond to one of its atoms is too low, by up to about half where that atom is much the lighter. The layer is held still too, so the stretch of a heavy atom's bond to one of its light atoms can be several times too low. The layer's copies are spectators, and whatever the equation names is added to them. Every structure has that same count, which stay whole on the slab but are arranged anew, and its energy is taken against the layer alone, as its own search arranged it, which needn't be the lowest way. What is added can squeeze the spectators into the rest of a small cell, which can cost more than on a wide face at this coverage. Only a metal atom that is added, bare or in a complex, may bond to spectators, and not if one of its ligands is their like. Any other bond to one counts as another species, and so as another step. Whether such a layer would form, or last at a process's temperature, isn't tested here.", "the_layer_alone_in_rev-vdW-DF2": {"copies_by_their_bonds": {"N to 1 Si; O to 1 Si": 2}}, "known_errors": ["Against 9 binding energies of H, O and small molecules on Ru, Rh and Ir, derived from measurements, the mean absolute error was 0.33 eV (29% of the mean size) in rev-vdW-DF2, 0.49 (43%) in r²SCAN+rVV10, 0.33 (29%) in optB88-vdW and 0.29 (25%) in RPBE. In rev-vdW-DF2, all of them were too strong. RPBE's error is mostly that of NH₃ and two alkanes, which it binds too weakly or not at all. In rev-vdW-DF2, 7 differences between them of over 0.2 eV (0.61 on average) were 25% off, and 100% had the right sign. So rev-vdW-DF2 missed our pass mark (0.2 eV and 25%, with differences under 50% off and 85% right in sign). Trends between faces are barely tested. No measured case had a halogen, a precursor or a large ligand, or was on Mo or a compound.", "In all 26 whole reactions that were checked against tabulated enthalpies (of metal halides, carbonyls and RuO₄), all four methods put the way from the gaseous precursor to the film too far uphill, by a mean 1.6 to 1.9 eV a molecule (47% to 57% of the mean size). Their spread doesn't show this error, and how it's shared among the steps is unknown.", "That check is of clean faces. Among spectators only two values were checked, water's binding among O on Ru and CO's barrier to burning among O on Rh (with 0.44 of a layer, against the measured 0.5), and the mean absolute error was 0.18 eV (20% of the mean size) in rev-vdW-DF2, 0.33 (37%) in r²SCAN+rVV10, 0.18 (21%) in optB88-vdW and 0.27 (30%) in RPBE. These are too few for a pass.", "A lower arrangement may exist. A fragment that is no step's reactant has seldom had such a start.", "Of 161 random states and tops on covered faces, a search twice as long from another seed found one lower by over 0.1 eV for 29 (18%), by 1.12 eV at most, and only a higher one for 25. It found one for 1 of the 2 that had none.", "In 14 random cases with no spin in the narrower cells, VASP's r²SCAN+rVV10 gave the saddles' heights over their two ends within 0.008 eV of this program's on average (1.0% of their mean size), and 0.04 eV at worst."], "search": "The learned potential PET-MAD relaxed 56 starts, and then 32 changes to the lowest. The starts brought the free molecule down onto the layer or into a hole in it, or took its poses from the clean face, so a lower form may lie behind a barrier. One more had DFT's state on the clean face, held while the spectators settled. Another learned potential relaxed the lowest again. DFT relaxed 6 of the proposed structures.", "reaction": "Ni(dmap)2(g) → Ni(dmap)2*", "its_energy_eV": {"covered": {"rev-vdW-DF2": -4.28, "r²SCAN+rVV10": -4.5, "optB88-vdW": -4.67, "RPBE": -2.17, "range": "2.50 eV, 64% of their mean size (0.39 eV without RPBE)", "signs": "agree"}, "clean": {"rev-vdW-DF2": -4.71, "r²SCAN+rVV10": -5.07, "optB88-vdW": -4.87, "RPBE": -2.73}}, "rise_from_the_clean_face_eV": {"rev-vdW-DF2": 0.43, "r²SCAN+rVV10": 0.57, "optB88-vdW": 0.19, "RPBE": 0.56, "range": "0.38 eV, 87% of their mean size (0.38 eV without RPBE)", "signs": "agree"}, "entrance": "PET-MAD pressed the molecule through the layer onto the slab and lifted it off in several ways, and DFT relaxed only the highest point of the lowest one or two, with the height of its centre held and springs that keep its bonds from stretching far, which can raise it. A point whose layer then moved by over 0.8 Å is passed over, so the easiest way in may be lower. It lay 6.0 Å from the slab, and at -0.09 eV against the free molecule in rev-vdW-DF2. So no clear barrier over the gas was seen, but the potential may hide one further in. The layer moved by up to 0.4 Å in that relaxation, so a point further in may lie higher.", "in_rev-vdW-DF2": {"bonded": "Ni to 2 Ni and 3 Si; O to 1 Si (×2)", "bonded_on_the_clean_face": "Ni to 2 Ni and 3 Si; O to 1 Si (×2)", "bonds_to_the_slab_Å": {"Ni1–Si(s)": [2.13, 2.26, 2.48], "Ni1–Ni(s)": [2.65, 2.69], "O8–Si(s)": [1.72], "O27–Si(s)": [1.69]}, "own_bonds_Å": {"C2–C6": 1.52, "Ni1–O8": 2.21, "C6–O8": 1.46, "C6–C9": 1.55, "C9–N12": 1.46, "N12–C13": 1.45, "N12–C17": 1.45, "C21–C25": 1.52, "C25–O27": 1.44, "C25–C28": 1.55, "Ni1–N31": 2.06, "C28–N31": 1.5, "N31–C32": 1.48, "N31–C36": 1.48}, "bader_charge_e": -1.68, "bader_charges_e": {"Ni1": -0.1, "C2": 0.03, "C6": 0.45, "O8": -1.32, "C9": 0.33, "N12": -0.96, "C13": 0.32, "C17": 0.34, "C21": 0.03, "C25": 0.49, "O27": -1.33, "C28": 0.27, "N31": -0.92, "C32": 0.3, "C36": 0.28}, "work_function_eV": {"the_layer_alone": 3.06, "with_it": 3.19}, "to_the_nearest_spectators_Å": ["H4–H(l) 2.18", "H14–O(l) 2.38"], "structure_Å": "Ni1 0.00 0.00 0.96; C2 2.89 1.17 3.72; H3 3.75 1.20 4.41; H4 2.73 2.18 3.32; H5 2.00 0.89 4.31; C6 3.16 0.18 2.60; H7 4.08 0.47 2.06; O8 2.08 0.30 1.63; C9 3.35 -1.28 3.07; H10 3.02 -1.40 4.13; H11 2.70 -1.93 2.46; N12 4.72 -1.74 2.89; C13 4.84 -3.18 3.07; H14 4.17 -3.71 2.39; H15 4.61 -3.49 4.12; H16 5.88 -3.48 2.84; C17 5.67 -1.03 3.72; H18 5.50 -1.21 4.81; H19 5.61 0.05 3.54; H20 6.69 -1.36 3.47; C21 -2.92 -3.02 3.75; H22 -2.99 -4.10 3.60; H23 -2.15 -2.82 4.51; H24 -3.89 -2.66 4.14; C25 -2.63 -2.32 2.43; H26 -1.70 -2.72 1.97; O27 -3.74 -2.62 1.56; C28 -2.49 -0.79 2.59; H29 -3.03 -0.48 3.51; H30 -2.97 -0.29 1.74; N31 -1.09 -0.24 2.69; C32 -0.27 -1.05 3.63; H33 -0.74 -1.09 4.63; H34 -0.13 -2.06 3.23; H35 0.72 -0.58 3.72; C36 -1.18 1.14 3.22; H37 -0.18 1.58 3.27; H38 -1.79 1.75 2.54; H39 -1.63 1.14 4.23; Ni(s) 0.59 0.24 -1.61; Si(s) -0.56 1.80 -0.29; Si(s) -1.05 -1.13 -0.52; Ni(s) 0.98 -2.14 -0.35; Si(s) 2.28 -0.09 -0.04; Si(s) -3.57 -3.11 -0.04; H(l) 3.35 3.95 2.20; O(l) 3.25 -5.77 1.61"}, "notes_on_the_results": {"doubts": ["In rev-vdW-DF2 1 of 6 starts of Ni(dmap)2* on the clean face didn't stay as they were. The lowest of those became Ni(dmap)* + dmap*, 0.53 eV above the given state, which may be short-lived."]}, "run_times": ["a search for a fragment's layers with the learned potential PET-MAD (272 atoms): 9,160 s on 16 vCPUs (AMD EPYC).", "anneals by molecular dynamics, and relaxations with a learned potential, and not DFT (158 atoms): 177 s on one shared H100.", "relaxations with a learned potential, and not DFT, 2 runs (158 to 197 atoms): 1 to 2 s each on one shared H100.", "rev-vdW-DF2 relaxation of a slab in our DFT code, 10 runs (158 to 197 atoms): 299 to 1,319 s each on 16 vCPUs (AMD EPYC, Intel Xeon).", "rev-vdW-DF2 single point on a slab in our DFT code, with a search for lower electronic states, 4 runs (158 to 197 atoms): 74 to 1,225 s each on 16 vCPUs (AMD EPYC, Intel Xeon).", "a search for a fragment's poses with the learned potential PET-MAD (159 atoms): 4,550 s on 16 vCPUs (Intel Xeon).", "a search for a fragment's poses among spectators with the learned potential PET-MAD (197 atoms): 2,954 s on 16 vCPUs (Intel Xeon).", "a search for spectators' places around a held fragment with the learned potential PET-MAD (197 atoms): 416 s on 16 vCPUs (AMD EPYC).", "r²SCAN+rVV10 single point on a slab in our DFT code, with a search for lower electronic states, 4 runs (158 to 197 atoms): 499 to 1,298 s each on 16 vCPUs (AMD EPYC, Intel Xeon).", "optB88-vdW single point on a slab in our DFT code, with a search for lower electronic states, 4 runs (158 to 197 atoms): 186 to 227 s each on 16 vCPUs (AMD EPYC, Intel Xeon).", "RPBE single point on a slab in our DFT code, with a search for lower electronic states, 4 runs (158 to 197 atoms): 108 to 158 s each on 16 vCPUs (AMD EPYC, Intel Xeon).", "rev-vdW-DF2 force constants of an adsorbate by finite differences in our DFT code, 7 runs (197 atoms): 1,114 to 3,446 s each on 16 vCPUs (AMD EPYC, Intel Xeon).", "rev-vdW-DF2 relaxation with a molecule's height held in our DFT code, with the learned potential PET-MAD choosing the steps, 2 runs (197 atoms): 378 to 548 s each on 16 vCPUs (AMD EPYC, Intel Xeon).", "a run of our DFT code that needed more memory, 2 runs (158 to 197 atoms): 275 to 444 s each on 16 vCPUs (AMD EPYC, Intel Xeon).", "rev-vdW-DF2 single point on a slab in our DFT code, with a search for lower electronic states, 2 runs (158 to 197 atoms): 379 to 539 s each on 32 vCPUs (AMD EPYC)."]}